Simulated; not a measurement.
{"property": "adsorption energy", "adsorbate": "SiH3Cl", "adsorbate_name": "chlorosilane", "adsorbate_formula": "H3ClSi", "surface": "bare monoclinic HfO₂(-111)", "series": ["Adsorption of the chlorosilanes on bare monoclinic HfO₂(-111), changing the number of Cl", "Adsorption of SiH3Cl on bare oxides, changing the oxide", "Adsorption of SiH3Cl on monoclinic HfO₂(-111), changing how the surface is ended"], "definition": "The energy of the slab with one adsorbate, less those of the relaxed clean slab and the free adsorbate, so that a negative one means binding. It has no zero-point, thermal or spin–orbit term.", "method": "Plane-wave PAW DFT, with a dipole correction and Gaussian smearing of 0.01 eV, extrapolated to none. r²SCAN+rVV10 relaxed the slabs at a cutoff of 570 eV with the Γ point. rev-vdW-DF2, RPBE-D3, HSE06-D3 and ωB97M-V are self-consistent single points on those structures, at 510 eV (570 for ωB97M-V). D3 is the dftd3 library's, with zero damping for RPBE and Becke–Johnson damping for HSE06. The free adsorbate is in a box, at Γ. The DFT code's cutoffs are the middle of a smooth edge, and its single points have its search for lower electronic states. The slab's runs have no spin, and that with the adsorbate was tested for a magnetic state.", "slab": "The slab was cut from the bulk crystal, with 3 trilayers, of which the lowest is held. Its back is bare and relaxed. Its cell has 72 O and 36 Hf, and one adsorbate on one side, which is 0.76 per nm².", "search": "The learned potential PET-MAD with D3 proposed poses from 80 starts and 48 further moves, and a second search proposed other sites for a product. DFT took a few steps in 13 trials, and went on to relax 5. The search was for the whole molecule, and didn't look for its reactions, whose products may lie much lower. Starts were put in contact, so a barrier may lie between the gas and a structure here.", "known_errors": "Against 25 measured energies of small molecules on bare MgO, TiO₂ and ZnO, r²SCAN+rVV10 passed our check. It missed them by 0.12 eV on average (20% of their mean), always binding too strongly, and changes between like cases by 0.08 eV (23%). The other methods' errors in the energies were 9% in rev-vdW-DF2, 17% in RPBE-D3, 24% in HSE06-D3 and 19% in ωB97M-V. None of those adsorbates had Cl or Si, so this case counts as unchecked. In 76 adsorptions of molecules on silicon and, less often, its oxide and nitride, mostly weak ones, the mean differences from our values corrected to CCSD(T) were 8% (0.05 eV) for r²SCAN+rVV10, 10% for rev-vdW-DF2, 12% for ωB97M-V, 15% for RPBE-D3 and 17% for HSE06-D3. In 70 random cases, two searches that were at least as thorough as this one differed by over 0.05 eV in five (by up to 1.2 eV, or about 50%), and in a sixth only one of them found a minimum with the molecule whole. So a lower structure is missed in a few per cent or more. In 25 cases, 1.3 to 2 times the area moved the energy by 0.02 eV on average (1%), and 0.19 at most. In 27 cases on nine crystalline faces, a slab half as thick again moved it by 0.01 eV on average (1%) and 0.08 at most, but on rutile TiO₂(110) the thickness moved it by up to 0.3 eV (12%).", "doubts": ["Some of these results are doubtful; see the notes after them."], "adsorption_energy_eV": {"r²SCAN+rVV10": -1.75, "rev-vdW-DF2": -1.33, "RPBE-D3": -1.04, "HSE06-D3": -1.93, "ωB97M-V": -1.74}, "agreement": "The 5 functionals agree on the sign. They span 0.89 eV, or 51% of r²SCAN+rVV10's value.", "lower_product_from_another_start": {"about": "So in r²SCAN+rVV10 the whole adsorbate is at best metastable. The barrier to this wasn't calculated and may be high, and other products may lie lower.", "binding": "It is split into SiH3 (bonded to the surface's O) and Cl (bonded to the surface's Hf). Within the adsorbate 1 Si–Cl bond opened.", "energy_from_the_same_zero_eV": {"r²SCAN+rVV10": -2.39, "rev-vdW-DF2": -2.04, "RPBE-D3": -1.81, "HSE06-D3": -2.48, "ωB97M-V": -2.53}}, "in_r²SCAN+rVV10": {"geometry": {"about": "A bond here is a distance within 0.4 Å of the sum of two covalent radii, or 0.3 Å with H.", "binding": "Its Cl is bonded to 1 Hf of the surface; its Si is bonded to 2 O of the surface; 2 of its H are each bonded to 1 Hf of the surface.", "bonds_to_the_surface": {"adsorbate Cl (which had bonds to 1 Si) to surface Hf (which had bonds to 6 O)": {"ang": [2.55], "bond_index_ICOBI": [0.57]}, "adsorbate Si (which had bonds to 1 Cl and 3 H) to surface O (which had bonds to 2 Hf)": {"ang": [1.71], "bond_index_ICOBI": [0.62]}, "adsorbate H (which had bonds to 1 Si) to surface Hf (which had bonds to 6 O)": {"ang": [2.02, 2.06], "bond_index_ICOBI": [0.29, 0.24]}, "adsorbate Si (which had bonds to 1 Cl and 3 H) to surface O (which had bonds to 3 Hf)": {"ang": [1.85], "bond_index_ICOBI": [0.42]}}, "height_of_its_lowest_Si_over_the_outermost_O_ang": 0.78, "its_most_changed_bonds_free_and_adsorbed_ang": {"Si–Cl": [[2.053, 2.59]], "Si–H": [[1.477, 1.598], [1.477, 1.588], [1.477, 1.482]]}, "largest_move_in_the_slab_but_for_H_ang": {"O": 0.31}, "shortest_distance_to_its_periodic_images_ang": 8.94}, "parts_of_the_energy_eV": {"straining_the_slab": 2.04, "straining_the_adsorbate": 3.3, "joining_the_two_in_those_shapes": -7.09}, "rVV10's_term_within_the_whole_eV": -0.38, "bader_charges_e": {"net_on_the_adsorbate's_atoms": 0.27, "at_its_closest_bonds_before_and_after": {"adsorbate Cl (which had bonds to 1 Si)": [-0.79, -0.69], "surface O (which had bonds to 2 Hf)": [-1.25, -1.49], "adsorbate H (which had bonds to 1 Si)": [-0.69, -0.67], "surface Hf (which had bonds to 6 O)": [2.69, 2.72]}}, "dipole_of_the_free_adsorbate_debye": 1.23, "shift_of_the_vacuum_level_on_adsorption_eV": 0.51, "vibrations": {"about": "Harmonic and unscaled. The slab is fixed but for atoms bonded to the adsorbate (unless 6.5 or more times as heavy as their partner), so some modes are partly the slab's. The zero-point change is with all of it fixed. The adsorbed list has only modes with over 12% of their kinetic energy on the adsorbate, so it may lack the Si–O stretching against the surface, in which mostly the slab's lighter atom moves. Modes against the surface are rough, and those under 100 cm⁻¹ aren't listed.", "free_per_cm": [2257, 2256, 2244, 952, 952, 946, 660, 660, 545], "adsorbed_per_cm": [2197, 1756, 1679, 1415, 1378, 1002, 855, 767, 763, 693, 550, 523, 432, 419, 372, 307, 266, 248, 199, 171, 142, 120], "change_of_zero_point_energy_on_adsorption_eV": 0.11}, "other_relaxed_structures": [{"binding": "Its Si is bonded to 1 O of the surface; its Cl is bonded to 1 Hf of the surface; 1 of its H is bonded to 1 Hf of the surface.", "closest_bonds": ["adsorbate Si (which had bonds to 1 Cl and 3 H) to surface O (which had bonds to 2 Hf), 1.67 Å", "adsorbate Cl (which had bonds to 1 Si) to surface Hf (which had bonds to 6 O), 2.73 Å"], "energy_from_the_same_zero_eV": -1.4}], "structure": {"about": "In Å, from the slab's nearest atom, with z along the outward normal.", "cell_ang": [[11.87, 0.0, 0.0], [-4.945, 11.033, 0.0], [0.0, 0.0, 26.0]], "adsorbate": ["Si -0.12 1.53 0.75", "H 0.15 1.32 2.19", "H -1.69 1.25 0.91", "H 1.30 2.20 0.52", "Cl -1.01 3.88 1.40"], "nearest_atoms_of_the_slab": ["O 0.00 0.00 0.00", "O -0.50 2.24 -0.91", "Hf -1.97 0.63 -0.99", "Hf 1.50 2.88 -1.42", "O -2.95 2.51 -0.66", "O 3.44 2.48 -0.68", "Hf -1.73 4.16 -1.03", "O 1.87 0.89 -1.98", "O 0.31 4.63 -1.31", "O -2.98 -1.18 -0.55", "O -2.31 6.23 -0.58", "Hf 0.90 -1.03 -1.53", "Hf 3.91 0.44 -1.20", "O -0.85 -0.17 -2.48", "O -3.64 0.70 -2.23", "O 2.71 -1.12 -0.50", "O 2.67 4.45 -2.17", "O 0.42 7.13 -0.05"]}}, "orbital_levels_from_the_vacuum_eV": {"about": "A thin slab's edges differ from a thick crystal's, and may be those of either face. An empty level within 1.2 eV of the vacuum is left out.", "r²SCAN+rVV10": {"clean_slab_over_the_whole_zone": {"highest_filled": -6.84, "lowest_empty": -2.36}, "free_adsorbate": {"highest_filled": -8.0}, "clean_slab_on_the_mesh": {"highest_filled": -6.86, "lowest_empty": -2.3}, "with_the_adsorbate_on_the_mesh": {"highest_filled": -7.26, "lowest_empty": -2.83, "shares_of_those_on_the_adsorbate": [0.6, 0.02]}}, "HSE06": {"clean_slab_over_the_whole_zone": {"highest_filled": -7.52, "lowest_empty": -1.91}, "free_adsorbate": {"highest_filled": -8.64}, "with_the_adsorbate_on_the_mesh": {"highest_filled": -7.81, "lowest_empty": -2.39, "shares_of_those_on_the_adsorbate": [0.65, 0.02]}}}, "notes_on_the_results": {"doubts": ["It counts as whole, but has 1 Si–Cl bond stretched by over 18%, and so has gone part of the way to a reaction."]}, "runs_below": "They are those on the slab with its adsorbate, and any that ran out of memory. The references' had like inputs, and are left out with their warnings. The first steps were stopped after six on purpose, which the DFT code can call a failure.", "run_times": ["search for poses with the learned potential PET-MAD-S 1.6.0 and D3 (113 atoms): 987 s on 16 vCPUs (AMD EPYC).", "r²SCAN+rVV10 first steps from several poses in the DFT code, 4 runs (113 atoms): 259 to 877 s each on 8 vCPUs (Intel Xeon).", "r²SCAN+rVV10 relaxation, 5 runs (113 atoms): 87 to 270 s each on 8 vCPUs (AMD EPYC, Intel Xeon).", "relaxations with a learned potential, and not DFT (113 atoms): 23 s on one shared H100.", "r²SCAN+rVV10 forces at displaced structures, for vibrations, in the DFT code (113 atoms): 2,250 s on 8 vCPUs (AMD EPYC).", "r²SCAN+rVV10 single point, 3 runs (113 atoms): 298 to 493 s each on 8 vCPUs (AMD EPYC, Intel Xeon).", "rev-vdW-DF2 and RPBE single points, 2 runs (113 atoms): 99 to 115 s each on 8 vCPUs (Intel Xeon).", "HSE06 single point, 2 runs (113 atoms): 753 to 1,074 s each on 8 vCPUs (Intel Xeon).", "run in the DFT code that needed more memory, 2 runs: 1,458 to 1,549 s each on 8 vCPUs (Intel Xeon).", "ωB97M-V single point, 2 runs (113 atoms): 1,367 to 1,449 s each on 16 vCPUs (AMD EPYC)."]}